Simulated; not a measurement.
{"formula": "Mn2N", "space_group": "Pbcn", "property": "thermal expansion", "method": {"name": "the quasi-harmonic approximation to first order (Grüneisen's relation), by finite displacements in r²SCAN", "program": "The DFT code for the forces and stresses, with our own scripts for the phonons and their sums", "known_error": "In our test of r²SCAN on 24 metals, mostly elements, the mean coefficient near 300 K was typically 10% from the measured one, and nine in ten were within 27%, while along an axis r²SCAN and PBEsol differed by up to 7 × 10⁻⁶/K in seven metals, and by 17 in a layered one."}, "notes": ["The phonons are frozen waves at one special wavevector, in a supercell of 24 atoms, with the crystal pulled and pushed by up to 0.8%.", "The modes and the stiffness are kept as at 0 K, so above 300 K a real crystal's coefficient usually rises further than these do.", "The full quasi-harmonic approximation, which lets the crystal soften as it swells, is no surer than the first order. Here the full approximation takes each frequency as a straight line in the strain. In our test on seven cubic crystals, a fifth to a third of its rise over the first-order value came from that simplification.", "In our test, a finer set of wavevectors typically moved the Grüneisen parameter of a group of modes by under 0.1, but by up to 0.4, and its mean frequency by up to 6%.", "The listed modes are at the volume of 0 K, and their Grüneisen parameters are for pressure from all sides. A single mode's is less sure than a group's, above all at a low frequency.", "In a metal the axes are much less sure than their mean.", "Left out are defects, melting and other changes of phase, and any anharmonicity beyond the modes' shift with strain.", "The spins are held in their order of 0 K at every temperature, so the change of volume as that order is lost, as in Invar, is left out too, as is their heat capacity.", "Heat's excitation of an ion's low-lying d or f levels isn't calculated, so where such levels are unequally filled the axes can be far off.", "In our test of r²SCAN on magnetic metals, the mean coefficient was 1% too high for Fe, 18% too high for Co, 19% too low for Ni (against values from memory), and 2.4 times the measured one for Cr, which is near its Néel point.", "A mean coefficient is over the directions, and at one temperature unless a range is named. The bulk moduli are Reuss's bound. Those at 0 and 300 K are the static lattice's at those temperatures' volumes, so they have only the softening that comes from swelling. The modes are grouped by frequency, and their Grüneisen parameters are weighted by heat capacity. Those, the thermal pressures and any compliances are at the volume of 0 K with zero-point motion, and the mean coefficient is the thermal pressure over three times the modulus there.", "Wavevectors q are in the reciprocal axes of the conventional cell.", "The remaining notes are on the crystal's structure and ground state.", "r²SCAN can give a metal moments that are too large, or that the real one lacks, and can choose the wrong order.", "r²SCAN's large moments on Mn made several metals' volumes over 5% too large in our tests."], "caution": "Some of these results are doubtful; see the notes after them.", "values": {"mean_linear_expansion_at_300_K_1e-6_per_K": 13.2, "expansion_by_axis_at_300_K_1e-6_per_K": {"a": 11.9, "b": 8.4, "c": 19.3}, "thermal_pressure_by_axis_at_300_K_MPa_per_K": {"a": 3.9, "b": 3.8, "c": 5.0}, "compliances_at_0_K_per_TPa": {"S11": 5.5, "S22": 5.3, "S33": 5.37, "S12": -1.43, "S13": -0.8, "S23": -1.2}, "mean_linear_expansion_by_temperature_1e-6_per_K": {"100 K": 6.0, "200 K": 11.1, "300 K": 13.2, "400 K": 14.2, "500 K": 14.6, "700 K": 15.0, "1000 K": null, "1300 K": null}, "mean_linear_expansion_from_300_to_1000_K_1e-6_per_K": null, "fully_quasi_harmonic_expansion_at_300_K_1e-6_per_K": 13.9, "electrons_part_of_expansion_1e-6_per_K": -0.2, "mean_gruneisen_parameter_at_300_K": 1.34, "mean_frequency_by_third_of_the_modes_cm-1": {"lowest": 145, "middle": 219, "highest": 461}, "gruneisen_parameter_by_third_of_the_modes": {"lowest": 1.2, "middle": 1.3, "highest": 1.7}, "part_of_mean_expansion_by_third_of_the_modes_1e-6_per_K": {"lowest": 4.5, "middle": 4.5, "highest": 4.4}, "thermal_pressure_at_300_K_MPa_per_K": 4.3, "zero_point_swelling_percent_of_volume": 1.0, "volume_at_300_K_Å3_per_atom": 11.28, "density_at_300_K_g_per_cm3": 6.08, "static_bulk_modulus_GPa": 110, "bulk_modulus_at_0_K_GPa": 108, "bulk_modulus_at_300_K_GPa": 106, "heat_capacity_at_constant_pressure_at_300_K_J_per_K_mol_atoms": 21.8, "specific_heat_at_300_K_J_per_g_K": 0.527, "electrons_part_of_heat_capacity_J_per_K_mol_atoms": 0.3, "calculated_wavevectors": [{"at": "q = (0, 0, 1/2)", "modes_as_cm-1_and_gruneisen_parameter": [[109, 1.1], [109, 0.9], [110, 0.7], [114, 0.9], [137, 1.5], [146, 0.9], [160, 0.9], [163, 1.1], [167, 1.4], [173, 1.4], [175, 1.61], [176, 2.51], [179, 1.22], [183, 1.49], [189, 1.62], [196, 1.31], [197, 0.93], [198, 1.16], [199, 0.84], [203, 1.5], [234, 1.57], [243, 1.2], [297, 1.31], [313, 1.18], [373, 2.76], [397, 1.62], [402, 2.03], [418, 2.1], [428, 1.76], [444, 1.68], [446, 1.92], [448, 1.77], [527, 1.1], [532, 1.2], [550, 1.08], [570, 1.01]]}]}, "measured": ["Measured on Mn2N (phase not stated): density 6.51 g/cm³ (X-ray).", "Measured on Mn2N (phase not stated): density 6.572 g/cm³ (X-ray density)."], "structure": {"cell": {"a": 4.641, "b": 5.756, "c": 4.984}, "sites": [["Mn", "8d", 0.2473, 0.1255, 0.0874], ["N", "4c", 0, 0.3705, 0.25]], "relaxed_in": "r²SCAN", "starting_structure": "a calculated one from the Materials Project"}, "ground_state": {"method": "r²SCAN", "program": "dft", "energy_above_hull_meV_per_atom": 38, "magnetic_order": "antiferromagnetic"}, "notes_on_the_results": {"notes": ["The wavevectors were chosen by the learned potential PET-OMat, which gives 11.4 × 10⁻⁶/K for the mean coefficient at 300 K, on a structure that the potential relaxed and DFT didn't. In our tests such a set typically missed a denser one's mean coefficient by 1%, and one time in ten by 4%, and an axis by three times as much.", "By 1000 K its length along an axis has changed by over 1.7%, beyond which this first-order theory isn't trusted. At face value, and if the crystal stays solid, its mean coefficients in 10⁻⁶/K are 15.0 at 1000 K, 14.9 at 1300 K and an average of 14.7 from 300 to 1000 K, none of which is counted as a result.", "No mode at these wavevectors has a negative Grüneisen parameter.", "In DFT the crystal has no imaginary mode at the wavevectors that were calculated for these numbers, near the volume that zero-point motion gives it. The electrons are smeared by 0.25 eV, which can hide an instability that comes from states near the Fermi level. The crystal is stable throughout the zone in the learned potential PET-OMat, on a structure that the potential relaxed and DFT didn't.", "A separate calculation of its harmonic spectrum, by frozen waves, found no imaginary mode at its own wavevectors.", "The remaining notes are on the crystal's structure and ground state.", "Another structure of this formula, one built by analogy in space group P4_2/mnm, lies 33 meV per atom below the crystal.", "A non-collinear magnetic order, of which none was calculated, is likely to be lower.", "In its magnetic order, a distortion strains the crystal by up to 0.2% and shifts atoms by up to 0.04 Å, which is averaged out in the structure that is given."]}, "run_times": {"this_property": ["The learned potential PET-OMat, relaxation, and quasi-harmonic phonons in supercells (12-atom unit cell): 1.8 min on 4 vCPUs (AMD EPYC).", "r²SCAN single point, 90 runs (24 atoms, spin-polarised): from 24 s (252 k-points) to 55 s (96 k-points) on 16 vCPUs, summing to 59 min.", "Together these used 16 vCPU-hours."]}}